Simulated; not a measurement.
{"formula": "SmPN3", "space_group": "C2/c", "property": "effective masses", "method": {"name": "r²SCAN without spin–orbit coupling or phonons, as the bare bands' conductivity masses, averaged over each edge's carriers at 300 K", "program": "Our DFT code and BoltzTraP2 26.3.1", "known_error": "We have no test with 4f electrons in the core, and in our tests against HSE06 with spin–orbit coupling, r²SCAN's mean masses were 8% off for the electrons of 12 semiconductors and 13% off for the holes of nine, which were mostly too light."}, "notes": ["A carrier's mass is the harmonic mean over directions.", "The distance to the next band is the least at one k-point, among the states within 0.1 eV of the edge.", "Real 4f levels, which are left out, can lie within the gap, and then take the place of a band edge.", "Coordinates of k are in the reciprocal axes of the conventional cell.", "The remaining notes are on the crystal's structure and ground state.", "Sm is calculated as trivalent, with its 4f electrons held in the core, so their moment and levels are left out. Its PAW file is pslibrary's, regenerated with an added f projector that was set by agreement with VASP.", "Sm's empty 4f level may really lie below the conduction band, and narrow the gap.", "The gap in r²SCAN is typically 20 to 30% too narrow, by our tests."], "structure": {"cell": {"a": 9.053, "b": 11.345, "c": 4.891, "beta": 93.03}, "sites": [["Sm", "4e", 0, 0.0943, 0.25], ["Sm", "4e", 0, 0.7073, 0.25], ["P", "8f", 0.1945, 0.4278, 0.318], ["N", "8f", 0.0836, 0.3116, 0.2338], ["N", "8f", 0.1364, 0.1049, 0.7183], ["N", "8f", 0.1567, 0.4529, 0.6382]], "relaxed_in": "r²SCAN", "starting_structure": "a calculated one from the Alexandria database"}, "values": {"electron_mass_mₑ": 1.1, "electron_masses_by_direction_mₑ": {"at 8° from the normal to the ab plane": 0.48, "along b": 2.9, "at 8° from a": 3.9}, "electron_density_of_states_mass_mₑ": 1.6, "effective_density_of_conduction_states_at_300_K_per_cm3": 4.9e+19, "conduction_bottom_at": "Γ", "distance_to_the_next_conduction_band_eV": 1.8, "hole_mass_mₑ": 1.4, "hole_masses_by_direction_mₑ": {"at 9° from c": 0.86, "at 9° from the normal to the bc plane": 1.4, "along b": 4.1}, "hole_density_of_states_mass_mₑ": 3.0, "effective_density_of_valence_states_at_300_K_per_cm3": 1.3e+20, "valence_top_at": "near k = (0.05, 0.06, 0.46)", "distance_to_the_next_valence_band_eV": 0.0}, "ground_state": {"method": "r²SCAN", "program": "our DFT code", "energy_above_hull_meV_per_atom": 251, "magnetic_order_without_4f_moments": "none"}, "run_times": {"this_property": ["Our DFT code, r²SCAN single point with band energies, 5 runs (20 atoms, 45 k-points): from 12 s (bands at 65 k-points) to 21 s (bands at 320 k-points) on 16 vCPUs (Intel Xeon), summing to 85 s.", "Our DFT code, r²SCAN single point with band energies (20 atoms, 45 k-points, bands at 1 k-point): 21 s on 4 vCPUs (Intel Xeon).", "BoltzTraP2, band interpolation and Boltzmann transport (20 atoms, 5 bands, 557 irreducible k-points): 9 s on 4 vCPUs (AMD EPYC).", "Together these used 25 vCPU-minutes."]}}